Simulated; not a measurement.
{"formula": "Zr2MnZn", "space_group": "P4/mmm", "property": "optical response and colour of a metal", "method": {"name": "r²SCAN", "program": "dft", "known_error": "In our tests on 21 metals, its reflectance near 633 nm missed the measured one by 4 percentage points in the median, but by 19 to 28 in copper, TiN and AuAl₂, and in an earlier test by 38 in VN."}, "notes": ["The spectrum is that of independent particles, without local fields or spin–orbit coupling. The free electrons' damping isn't calculated, but taken as 0.1 eV. The transitions between bands are smeared by 0.1 eV, and their lifetimes, which would smooth peaks and dips, are left out.", "A reflectance is a flat surface's at normal incidence, and the colour is that of its mirror reflection in daylight. They and ε are means over polarisations. The film is free-standing and has that mean ε, and the sunlight is AM1.5G. The sphere is far smaller than the wavelength, and a value for a range is a mean over photon energy. The dip is the lowest clear local minimum from 390 to 750 nm, and its place is only rough.", "These are the figures of the magnetic order that is given, and can change much with that order. The plasma energy and colour can be far off if the moments are false.", "The lowest plasmon is taken as the first energy at which ε₁ rises through zero with an ε₂ under 2, or under 5 if that zero is sharp. The strongest peak of energy loss can lie far higher. Over 8 eV ε₁ often grazes zero, so the plasmon can be many eV wide, and another zero could have counted. Its energy hasn't been tested against measurement.", "The remaining notes are on the crystal's structure and ground state.", "r²SCAN can give a metal moments that are too large, or that the real one lacks, and can choose the wrong order."], "caution": "The crystal's structure or ground state is in some doubt; see the notes after the results.", "values": {"unscreened_plasma_energy_of_free_electrons_eV": 3.68, "least_unscreened_plasma_energy_over_polarisations_eV": 2.33, "polarisation_of_plasmon_and_onset": "across c", "lowest_plasmon_eV": 15.52, "interband_onset_eV": null, "reflectance_percent": {"450 nm": 43, "550 nm": 51, "633 nm": 53, "650 nm": 53}, "permittivity_at_633_nm": {"ε1": -0.05, "ε2": 18}, "dip_in_reflectance": {"wavelength_nm": 440, "reflectance_percent": 43}, "interband_ε2": {"0.5 eV": 49, "0.75 eV": 60, "1 eV": 34, "1.25 eV": 26, "1.5 eV": 23, "2 eV": 18, "3 eV": 15, "5 eV": 8.9}, "plasmonic_quality_−ε1/ε2_at_633_nm": 0.0, "colour_CIELAB": {"L*": 77, "a*": 0, "b*": 7, "C*": 7}, "sunlight_absorbed_by_an_opaque_piece_percent": 44, "daylight_through_a_10_nm_film_percent": 27, "width_of_hyperbolic_range_eV": 0.0, "absorption_of_a_small_sphere_in_water_um2_per_um3": {"400 to 700 nm": 16, "700 to 1350 nm": 5.8}, "mean_interband_ε2_from_800_to_2500_nm": 38}, "structure": {"cell": {"a": 3.273, "c": 6.95}, "sites": [["Zr", "2g", 0, 0, 0.2483], ["Mn", "1c", 0.5, 0.5, 0], ["Zn", "1d", 0.5, 0.5, 0.5]], "relaxed_in": "r²SCAN", "starting_structure": "a guess, made by putting other elements into a known structure and scaling its cell"}, "ground_state": {"method": "r²SCAN", "program": "dft", "energy_above_hull_meV_per_atom": 72, "magnetic_order": "antiferromagnetic"}, "notes_on_the_results": {"notes": ["The free electrons' plasma energy is 3.68 eV (4.2 across c and 2.3 along c). The plasmon is given for light polarised across c, where the crystal conducts best. That polarisation's ε₁ first rises through zero at 1.72 eV, but with an ε₂ of 18 that is too damped to count as a plasmon. The lowest zero that is sharp, or has little loss, is the plasmon at 15.52 eV.", "Up to 8 eV, the mean ε₂ of the transitions between bands has a local peak of 66 at 0.7 eV. For light polarised across c, the ε₂ of the transitions between bands is already over 1 at 0.3 eV, the lowest energy that is looked at, so no onset is given. A clear window, in which it stays under 1 just above the plasmon, is looked for only where the plasmon lies under 5 eV.", "At 633 nm, by axis, ε is 3.0 + 18i across c and −6.1 + 19i along c. Depending on the polarisation, it reflects 49% across c and 60% along c, a contrast of 11 points.", "The absorption of a small sphere of it in water has no strong, clear peak between 0.5 and 5 eV, but rises to 60 μm² per μm³ by 5 eV. The sphere's plasmon needs ε₁ near −3.5 and a small ε₂.", "From 1.73 eV to 2.19 eV, ε₁ is negative for one polarisation and positive for another, and that is the widest of several such stretches. But to count as hyperbolic it has to be larger in size than ε₂ in both, and no such range is 0.05 eV wide. Within that stretch it comes nearest at 1.96 eV, where ε is 3.0 + 18i across c and −6.1 + 19i along c.", "The remaining notes are on the crystal's structure and ground state.", "Against the structure on which the magnetic orders were first compared, the lowest one's relaxation strains the crystal by up to 2.7%."]}, "run_times": {"this_property": ["r²SCAN single point with independent-particle optics (8 atoms, 1,452 k-points, 363-point k-mesh for the optics, 127 bands, k·p interpolation between the k-points, spin-polarised): 61 s on 16 vCPUs (AMD EPYC)."]}}